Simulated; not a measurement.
{"material": "amorphous Sn₅₁Ga₃₀Hf₁₉ oxide", "family": "amorphous oxide semiconductors", "design": {"base": "Sn", "second": "Hf", "second_percent": 19, "third": "Ga", "third_percent": 30, "fourth": null, "fourth_percent": 0}, "nominal_atomic_percent": {"Ga": 10.53, "Hf": 6.67, "O": 64.91, "Sn": 17.89}, "method": "One cell of this glass, which learned potentials quenched from the melt and DFT then relaxed. One cell's values scatter about the glass's. Springs kept the hot anions from pairing. So fast a quench leaves more disorder than a real glass has, and the composition may really crystallise or unmix. VASP then calculated the cells in r²SCAN+rVV10 at one k-point, without spin. A cell counts as relaxed if no force is over 0.15 eV/Å. A learned potential proposes how the ions follow a strain or a field, and directions in which it slides are pinned. That can leave one cell's modulus a fifth too high. The moduli are Voigt's averages, an upper bound. Neighbours are counted within 1.32 times the cation's usual distance to its three nearest anions, and their means are over the cations. The mean bond length averages each kind of bond's median. The formation energy is from the elements' crystals and molecules, whose runs had their own cutoff and k-meshes, with no correction. The electrons' responses are plain r²SCAN's. The spectrum is of independent electrons on a finer mesh, with the empty bands raised by HSE06's shift. Tauc's line is fitted where α is 30,000 to 200,000 per cm, and no gap is given where it ends well below the cells' lowest transitions. The index is at 633 nm, from ε∞ in a finite field, with that spectrum's dispersion.", "check_against_measurements": {"summary": "Against measurements on dense films and bulk glasses of oxides and oxynitrides, this method's mean error, and its root-mean-square error in a change, were: density 1% low and 5% (45 cases); Young's modulus 18% low and 21% (29 cases); index 1% high and 3% (34 cases); dielectric constant κ 3% low and 37% (76 cases); Tauc gap 13% low and 23% (31 cases, and 1 with no value). Over amorphous materials of all sorts, they were 1% high and 2% for 50 bond lengths, and 1% high and 13% for 53 coordination numbers. No formation energy or thermal conductivity was compared.", "properties": {"density": {"bar": "met", "least_change_taken_as_resolved": "12%"}, "Young's modulus": {"bar": "missed, with an error in a change of 21% (23% among films), against a bar of 11% and 64% for predicting no change", "least_change_taken_as_resolved": "26%"}, "refractive index": {"bar": "missed, with an error in a change of 4.1% among films, against a bar of 3.5% and 19% for predicting no change", "least_change_taken_as_resolved": "7%"}, "dielectric constant κ": {"bar": "missed, with an error in a change of 37% (45% among films), against a bar of 15% and 90% for predicting no change", "least_change_taken_as_resolved": "57%"}, "mean bond length": {"bar": "missed, with an error in a change of 2.7% among films, against a bar of 2% and 22% for predicting no change", "least_change_taken_as_resolved": "4%"}, "mean coordination number": {"bar": "missed, with an error in a change of 13% (15% among films), against a bar of 10% and 69% for predicting no change", "least_change_taken_as_resolved": "17%"}}}, "atoms_in_the_cell": {"Ga": 10, "Hf": 7, "O": 65, "Sn": 18}, "density_g_per_cm3": 6.827, "youngs_modulus_gpa": 121.126, "mean_coordination": 5.543, "mean_bond_length_angstrom": 2.029, "formation_energy_ev_per_atom": -2.225, "bulk_modulus_gpa": 103.559, "shear_modulus_gpa": 46.406, "failures": [], "structure_from_the_learned_potential": {"cubic_cell_side_angstrom": 10.766, "positions_angstrom": {"Ga": [[4.182, 5.515, 5.395], [8.032, 4.058, 7.431], [1.038, 9.957, 1.297], [5.654, 2.472, 5.8], [9.31, 9.301, 10.148], [10.352, 5.078, 5.541], [0.39, 3.253, 7.749], [8.128, 5.719, 10.092], [4.318, 3.257, 3.278], [5.833, 6.903, 7.945]], "Hf": [[6.702, 7.423, 4.804], [10.385, 10.437, 7.602], [6.416, 7.845, 0.725], [0.839, 7.01, 0.717], [3.884, 0.06, 5.644], [3.496, 7.909, 2.879], [5.536, 0.023, 2.845]], "O": [[2.081, 8.495, 1.529], [8.087, 1.67, 1.029], [9.35, 3.06, 8.299], [6.073, 10.586, 5.547], [3.065, 4.315, 4.234], [10.221, 10.5, 2.17], [3.174, 3.621, 1.738], [1.652, 2.932, 8.977], [6.013, 3.739, 2.432], [1.387, 7.72, 8.092], [7.846, 5.949, 3.972], [4.814, 6.901, 4.185], [4.257, 1.881, 6.756], [6.833, 8.152, 2.824], [5.449, 4.053, 4.82], [0.066, 1.48, 6.902], [4.619, 10.328, 7.707], [0.019, 5.394, 3.831], [2.008, 0.668, 1.076], [2.891, 9.187, 6.382], [6.309, 1.728, 9.653], [8.388, 8.975, 4.679], [9.898, 6.583, 10.173], [2.316, 6.011, 10.221], [3.893, 4.5, 7.802], [6.557, 6.783, 9.674], [7.533, 0.063, 3.034], [8.389, 5.709, 8.166], [4.162, 9.66, 3.803], [8.31, 0.148, 7.001], [2.213, 0.772, 4.978], [2.417, 6.13, 2.037], [0.168, 9.481, 6.043], [1.409, 10.595, 8.666], [6.417, 3.24, 7.409], [8.706, 4.222, 5.727], [6.739, 8.182, 6.841], [5.318, 9.531, 1.252], [0.168, 5.118, 1.338], [8.15, 9.017, 0.72], [0.74, 3.687, 5.924], [9.414, 0.27, 9.455], [8.842, 3.684, 2.722], [0.744, 2.622, 3.113], [9.372, 8.677, 8.397], [5.825, 6.021, 6.321], [0.59, 5.164, 8.072], [5.227, 1.3, 1.292], [7.86, 3.873, 10.364], [4.691, 1.563, 3.998], [5.023, 4.073, 10.379], [2.616, 6.244, 6.179], [7.77, 6.176, 1.127], [7.236, 2.138, 4.926], [4.06, 7.325, 8.395], [9.664, 1.253, 4.254], [10.386, 6.806, 6.161], [6.488, 9.634, 9.55], [10.065, 7.571, 2.256], [3.746, 1.521, 9.673], [1.965, 7.819, 4.016], [10.621, 2.16, 0.321], [0.235, 8.905, 10.736], [4.752, 6.83, 1.301], [3.477, 9.604, 10.208]], "Sn": [[5.037, 0.067, 10.367], [8.045, 0.252, 5.001], [7.382, 3.961, 4.074], [3.748, 5.248, 0.656], [9.818, 1.815, 2.205], [3.01, 9.14, 8.398], [8.74, 9.094, 2.656], [8.915, 2.114, 9.991], [10.152, 6.825, 8.186], [1.546, 4.479, 2.843], [9.286, 5.703, 2.407], [6.385, 2.88, 0.662], [4.728, 2.887, 8.58], [0.662, 1.871, 5.029], [2.53, 5.878, 8.177], [1.749, 1.339, 10.049], [1.384, 7.921, 5.837], [6.591, 9.992, 7.578]]}}, "structure_relaxed_by_dft": {"cubic_cell_side_angstrom": 10.761, "positions_angstrom": {"Ga": [[4.173, 5.502, 5.388], [8.017, 4.067, 7.426], [1.057, 9.954, 1.295], [5.654, 2.456, 5.795], [9.299, 9.299, 10.151], [10.352, 5.081, 5.54], [0.395, 3.256, 7.748], [8.123, 5.726, 10.094], [4.312, 3.238, 3.267], [5.829, 6.889, 7.939]], "Hf": [[6.691, 7.435, 4.801], [10.378, 10.434, 7.604], [6.405, 7.855, 0.714], [0.837, 7.013, 0.712], [3.883, 0.044, 5.64], [3.51, 7.914, 2.872], [5.558, 10.753, 2.872]], "O": [[2.102, 8.485, 1.507], [8.09, 1.67, 1.031], [9.342, 3.073, 8.299], [6.076, 10.559, 5.516], [3.053, 4.301, 4.223], [10.221, 10.501, 2.152], [3.166, 3.61, 1.719], [1.683, 2.94, 8.965], [6.008, 3.746, 2.424], [1.382, 7.721, 8.097], [7.828, 5.959, 3.962], [4.8, 6.888, 4.177], [4.247, 1.865, 6.756], [6.802, 8.192, 2.842], [5.441, 4.041, 4.817], [0.071, 1.484, 6.906], [4.625, 10.309, 7.696], [0.017, 5.401, 3.825], [2.035, 0.68, 1.091], [2.886, 9.183, 6.378], [6.314, 1.714, 9.65], [8.394, 8.964, 4.684], [9.892, 6.589, 10.169], [2.318, 6.0, 10.213], [3.897, 4.502, 7.785], [6.536, 6.774, 9.681], [7.56, 0.076, 3.029], [8.376, 5.726, 8.16], [4.163, 9.645, 3.822], [8.307, 0.152, 7.002], [2.221, 0.774, 4.956], [2.418, 6.127, 2.038], [0.164, 9.486, 6.033], [1.404, 10.591, 8.675], [6.405, 3.231, 7.417], [8.697, 4.232, 5.721], [6.737, 8.181, 6.845], [5.286, 9.514, 1.272], [0.167, 5.113, 1.328], [8.14, 9.019, 0.738], [0.755, 3.689, 5.915], [9.398, 0.274, 9.448], [8.83, 3.679, 2.718], [0.738, 2.627, 3.11], [9.353, 8.678, 8.389], [5.833, 6.018, 6.303], [0.58, 5.167, 8.063], [5.249, 1.283, 1.313], [7.856, 3.88, 10.376], [4.709, 1.548, 3.998], [5.012, 4.06, 10.373], [2.6, 6.239, 6.169], [7.759, 6.196, 1.138], [7.251, 2.138, 4.929], [4.053, 7.319, 8.381], [9.677, 1.241, 4.256], [10.375, 6.815, 6.155], [6.476, 9.611, 9.566], [10.064, 7.568, 2.247], [3.743, 1.513, 9.679], [1.953, 7.83, 3.995], [10.619, 2.156, 0.31], [0.242, 8.899, 10.724], [4.754, 6.824, 1.309], [3.489, 9.578, 10.202]], "Sn": [[5.029, 0.065, 10.382], [8.056, 0.253, 5.004], [7.372, 3.969, 4.075], [3.75, 5.245, 0.658], [9.811, 1.817, 2.206], [3.0, 9.13, 8.397], [8.754, 9.094, 2.665], [8.9, 2.116, 9.983], [10.143, 6.833, 8.179], [1.541, 4.479, 2.837], [9.279, 5.697, 2.402], [6.382, 2.871, 0.664], [4.712, 2.879, 8.572], [0.671, 1.87, 5.03], [2.525, 5.874, 8.169], [1.742, 1.35, 10.057], [1.376, 7.923, 5.816], [6.596, 9.985, 7.591]]}}, "run_times": ["melt and quench on the learned potential PET-MAD-S 1.6 (with VASP's single points, to correct its pressure), 6 runs (100 to 102 atoms): 1,973 to 5,709 s each on 16 vCPUs (AMD EPYC, Intel Xeon).", "r²SCAN+rVV10 relaxation in VASP, 6 runs (100 to 102 atoms): 1,089 to 3,516 s each on 16 vCPUs (AMD EPYC, Intel Xeon).", "r²SCAN response to a field in VASP, 4 runs (100 to 102 atoms): 1,360 to 2,396 s each on 16 vCPUs (AMD EPYC, Intel Xeon).", "r²SCAN+rVV10 force constants in VASP, 4 runs (100 to 102 atoms): 1,372 to 2,105 s each on 16 vCPUs (AMD EPYC, Intel Xeon).", "r²SCAN+rVV10 elastic constants in VASP, 6 runs (100 to 102 atoms): 1,961 to 3,449 s each on 16 vCPUs (AMD EPYC, Intel Xeon).", "HSE06 levels in VASP, 4 runs (100 to 102 atoms): 213 to 243 s each on 16 vCPUs (Intel Xeon).", "r²SCAN optical spectrum in VASP, 4 runs (100 to 102 atoms): 1,194 to 2,033 s each on 16 vCPUs (AMD EPYC, Intel Xeon)."]}